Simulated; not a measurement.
{"formula": "Rb2B12H12", "space_group": "Fm-3", "property": "refractive index and optical absorption", "method": {"name": "r²SCAN by independent particles, moved to HSE06's gap, without excitons, local fields, phonons or spin–orbit coupling", "program": "dft", "known_error": "In our tests on 54 crystals with direct gaps over 1.2 eV, it missed the refractive index measured below the gap by 3% on average, while Abbe numbers were about a quarter too high, and absorption near the edge was often only half the measured."}, "notes": ["The onsets share the error of HSE06's gap. In our tests on 19 crystals other than halides to which it gave over 6 eV, HSE06 missed the measured gap, mostly an edge of absorption, by 0.65 eV on average, and was usually too narrow.", "The remaining notes are on the crystal's structure and ground state.", "The gap in r²SCAN is typically 20 to 30% too narrow, by our tests."], "values": {"refractive_index_at_long_wavelengths": 1.68, "electronic_permittivity": 2.81, "refractive_index_at_589_nm": 1.7, "abbe_number": 42, "onset_of_direct_absorption_at_1_per_μm_eV": 7.23, "onset_above_band_gap_eV": 0.56, "onset_of_direct_absorption_at_10_per_μm_eV": 7.64, "direct_absorption_at_589_nm_per_μm": 0, "efficiency_of_an_ideal_solar_cell_0.5_μm_thick_by_direct_absorption_percent": 0.0}, "structure": {"cell": {"a": 10.843}, "sites": [["Rb", "8c", 0.25, 0.25, 0.25], ["B", "48h", 0, 0.0816, 0.1326], ["H", "48h", 0, 0.1384, 0.2273]], "relaxed_in": "r²SCAN", "starting_structure": "a measured one from the Crystallography Open Database"}, "ground_state": {"method": "r²SCAN", "program": "dft", "energy_above_hull_meV_per_atom": 0, "magnetic_order": "none"}, "notes_on_the_results": {"notes": ["Every transition is moved up by 0.60 eV, which makes the least direct gap 6.69 eV, as in HSE06. The band gap in HSE06 is 6.67 eV, and without phonons nothing is absorbed between the two.", "The transition across r²SCAN's least direct gap, at Γ, is forbidden or nearly so: its Kane energy 2|p|²/m is under 0.01 eV. The first transition at that point whose mean Kane energy is 1 eV or more lies 1.40 eV higher.", "Direct absorption that is under 1 per μm, but can still matter in a thick piece, begins at the least direct gap of 6.69 eV.", "Up to 14 eV, the mean ε₂, smoothed, has peaks of 14 at 8.1 eV, 5.2 at 10.2 eV and 2.8 at 12.2 eV."]}, "run_times": {"this_property": ["HSE06 single point with band energies (26 atoms, 16 k-points, bands at 3 k-points): 14 s on 16 vCPUs (AMD EPYC).", "r²SCAN single point with independent-particle optics, 2 runs (26 atoms, 4×4×4 k-mesh): 8 s (1 k-point for the optics, 51 empty bands) and 60 s (77 empty bands) on 4 vCPUs (AMD EPYC).", "Together these used 8.3 vCPU-minutes."]}}